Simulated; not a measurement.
{"formula": "MoSeS", "space_group": "P-3m1", "property": "point defect", "of": {"defect": "F on S's site"}, "method": {"name": "HSE06 supercell at one k-point, with the atoms held where r²SCAN+rVV10 left them after a search in PBEsol, and corrected for its size", "program": "VASP 6.6.1, with our DFT code for the band gap and the permittivities, and pydefect 0.10.1 for the correction", "known_error": "Twenty donors' levels were 0.13 eV from measured ones on average, but the eight deeper than 0.1 eV were 0.3 off and the worst 1.2."}, "notes": ["Charges from +1 to −1 were calculated, in a supercell of 54 atoms whose images lie 9.7 Å apart. There, at one mean-value k-point, away from Γ, VASP relaxed eleven defect structures with PBEsol, and then, with r²SCAN+rVV10, the best at each charge that the defect held. A relaxation stops, often at its first step in the second functional, once it is predicted to gain under 4 meV more in the first or 8 meV in the second, and that gain is counted. One that runs out of steps may have up to 50 meV left. The size correction (after Kumagai and Oba) uses a static permittivity of 6.1 to 15.8 by axis.", "Only the nearest neighbours are listed, so longer bonds may be left out."], "caution": "The crystal's structure or ground state is in some doubt; see the notes after the results.", "structure": {"cell": {"a": 3.241, "c": 12.871}, "sites": [["Mo", "2c", 0, 0, 0.2375], ["Se", "2d", "1/3", "2/3", 0.3688], ["S", "2d", "1/3", "2/3", 0.1193]], "relaxed_in": "r²SCAN+rVV10", "starting_structure": "a calculated one from the Materials Project"}, "values": {"host_band_gap_eV": 1.29, "stable_charges": [1, 0], "transition_levels": [{"charges": "+1/0", "above_valence_band_eV": 0.42, "below_conduction_band_eV": 0.88}]}, "ground_state": {"method": "r²SCAN+rVV10", "program": "our DFT code", "energy_above_hull_meV_per_atom": 16, "magnetic_order": "none"}, "notes_on_the_results": {"notes": ["VASP then ran HSE06 on four of the defect's structures and on the perfect cell, with the atoms held. Those are the states that were stable in r²SCAN or might become so, and the hybrid hasn't tested any other charge. The valence-band top is the perfect cell's highest level, moved by r²SCAN's step from its k-point to the true top, and the gap of 1.3 eV is HSE06's by our DFT code.", "As the Fermi level rises through the gap, the defect's charge goes from +1 to 0. (+1/0) lies 0.42 eV above the valence-band top and 0.88 eV below the conduction-band bottom. No negative state was found to be stable in the gap (though the crossing (0/−1) lies only 0.15 eV inside the conduction band).", "Counting from the valence-band top, the study from r²SCAN+rVV10's energies, in the same gap, has (+1/0) at 0.53 eV.", "At a charge of +1, it has 3 Mo at 2.23 Å, where S had 3 Mo at 2.41 Å, and lies 0.3 Å off the site. At a charge of 0, with one unpaired electron and 76% of the atoms' spin on one Mo, it has 2 Mo at 2.16 Å, where S had 3 Mo at 2.41 Å (of which 1 Mo is now 2.72 Å away), and lies 0.4 Å off the site.", "The remaining notes are on the crystal's structure and ground state.", "At its size, the gap in r²SCAN+rVV10 is typically 20 to 40% too narrow, by our tests, and can be under half the real one."]}, "run_times": {"this_property": ["Our DFT code, r²SCAN single point, 2 runs (6 atoms): 4 s (98 k-points) and 16 s (432 k-points) on 4 vCPUs.", "Our DFT code, r²SCAN single point with band energies, 4 runs (6 atoms, 225 k-points): from 3 s (bands at 21 k-points) to 8 s (bands at 31 k-points) on 4 vCPUs, summing to 25 s.", "Our DFT code, HSE06 single point with band energies (6 atoms, 225 k-points, bands at 3 k-points): 1.7 min on 16 vCPUs (Intel Xeon).", "Our DFT code, HSE06 single point (6 atoms, 225 k-points): 18 s on 16 vCPUs (AMD EPYC).", "Our DFT code, r²SCAN DFPT Γ-point phonons, permittivity and Born charges with their ground state (6 atoms, 225 k-points, further k-points of its own for the field's response): 49 s on 4 vCPUs (Intel Xeon 6975P-C).", "pydefect, finite-size charge corrections, 16 runs: 2 to 6 s each on 4 vCPUs (AMD EPYC), summing to 48 s.", "Its runs, timed or not, include those on the perfect crystal, and the semilocal search for the defect's structures."]}}